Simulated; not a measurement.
{"molecule": "MoO(OMe)", "what": "The cross section and rate for the ionisation of methoxooxomolybdenum by electrons, with its polarisability, in the gas", "formula": "CH3MoO2", "ligands": {"OMe": "methoxo"}, "about": "Each species is calculated as one molecule in vacuum, in its lowest form found. Molecules are chosen to fill series, and some have never been made.", "series": ["The ions of MO(OMe), in the gas", "The ions of Mo(O)X, in the gas", "The ions of MoOₙ(OMe), in the gas", "The ions of MoO(OMe)ₙ, in the gas"], "method": {"structure": "The lowest form found of the neutral, a quartet, from starts that the learned potential OrbMol-v2 proposed. It was relaxed in ωB97X-D3(BJ), in PySCF.", "cross_section": "The binary-encounter-Bethe (BEB) model of Kim and Rudd (Phys. Rev. A 50, 3954), a formula with no fitted constant, on the binding and kinetic energies of Hartree–Fock orbitals from PySCF 2.15.1. Those are in def2-TZVP. The level with the largest share (99%) of the orbital that ωB97X-D3(BJ)'s ion lacks is moved to ωB97M-V's vertical ionisation energy, as is any that lies above that, and the others keep Hartree–Fock's energies, which are often too deep. The rates depend strongly on those levels, so they're rougher than the peak. It's the total over all the ions that a collision gives, but leaves out excitation followed by autoionisation. Orbitals of like energies are listed together. Atoms beyond Ne have that basis uncontracted, and SBKJC core potentials, after Huo and Kim (Chem. Phys. Lett. 319, 576). Ionisation from those cores is left out.", "on_G₀W₀'s_levels": "The same sum, on ωB97X-D3(BJ)'s orbitals in that basis, with their binding energies from PySCF's G₀W₀ (density-fitted, by analytic continuation), and with no level moved. Each estimates a band of the photoelectron spectrum, without spin–orbit coupling, though beyond about 20 eV a real band often breaks up into satellites. Levels that DFT puts deeper than 40 eV only keep DFT's energies, and are marked so. A level's make-up is Löwdin's, in the free atoms' orbitals. Each spin has levels of its own, which only roughly stand for the ion's multiplets.", "dipole_and_polarisability": "ωB97M-V without its VV10 term, in PySCF, with all electrons in x2c-TZVPPall and diffuse functions. The polarisability is the electronic part alone, from the dipole in small static fields."}, "checks_against_measurements": ["On 1 measured peak cross section of a transition metal's compound, BEB on Hartree–Fock's levels is off by 0.30 Å² (2.0%), but that is too few to judge. BEB on G₀W₀'s levels is off by 9.7%.", "The rates, and the cross sections away from the peak, aren't checked.", "On 23 measured first photoelectron bands of transition metals' compounds (mostly closed shells), G₀W₀ is off by a mean of 0.25 eV (2.6%) and at most 0.7 eV, which passes the limit of 5% that was set beforehand. Their deeper levels aren't checked.", "On 16 measured polarisabilities (of hydrides, halides, three metallocenes and OsO4), ωB97M-V is off by a mean of 0.31 Å³ (3.6%), which passes the limit of 6% that was set beforehand, as do its trends. It had no case like this one, so this counts as unchecked."], "vertical_ionisation_energy_eV": {"ωB97M-V": 7.76, "PBE0-D3(BJ)": 7.84, "r²SCAN-D4": 7.89, "B2GP-PLYP-D3(BJ)": 7.66, "CCSD(T)": 7.81}, "Hartree–Fock_orbitals_[binding_eV,kinetic_eV,electrons]": [[8.6, 30.0, 1, "moved to the ionisation energy"], [10.8, 54.6, 1], [11.0, 55.6, 1], [12.6, 51.7, 2], [12.9, 51.9, 2], [13.4, 45.3, 1], [13.7, 51.1, 1], [14.2, 63.5, 2], [14.9, 60.3, 2], [17.2, 36.7, 4], [17.8, 50.2, 2], [25.1, 44.2, 2], [31.9, 80.5, 1], [33.7, 84.5, 1], [36.1, 71.7, 2], [48.6, 51.5, 2], [51.7, 49.3, 1], [54.6, 49.7, 3], [81.4, 33.1, 1], [85.3, 32.7, 1], [307.0, 436.0, 2], [559.4, 794.5, 4]], "BEB_cross_section_Å²": {"8 eV": 0.0296, "10 eV": 0.288, "12 eV": 0.605, "15 eV": 1.46, "20 eV": 3.45, "30 eV": 6.47, "50 eV": 9.11, "70 eV": 9.91, "100 eV": 9.93, "200 eV": 8.29, "500 eV": 5.07, "1000 eV": 3.13}, "its_peak": {"eV": 84, "Å²": 10.0}, "BEB_rate_coefficient_for_Maxwellian_electrons_m³_per_s": {"kT = 2 eV": {"value": 3.7e-16, "with_the_methods'_highest_and_lowest_ionisation_energies": [3.5e-16, 3.9e-16]}, "kT = 3 eV": {"value": 2.3e-15, "with_the_methods'_highest_and_lowest_ionisation_energies": [2.2e-15, 2.4e-15]}, "kT = 5 eV": {"value": 1.3e-14, "with_the_methods'_highest_and_lowest_ionisation_energies": [1.3e-14, 1.4e-14]}, "kT = 10 eV": {"value": 6.7e-14, "with_the_methods'_highest_and_lowest_ionisation_energies": [6.6e-14, 6.7e-14]}}, "on_G₀W₀'s_levels": {"G₀W₀_levels_[binding_eV,kinetic_eV,electrons,make-up]": [[7.9, 30.2, 1, "48% Mo 5s, 28% Mo 4d"], [9.2, 55.5, 2, "75% Mo 4d, 20% O 2p"], [11.2, 55.6, 2, "73% O 2p"], [11.5, 53.7, 2, "57% O 2p, 22% Mo 4d"], [11.9, 64.7, 1, "79% O 2p"], [12.4, 62.4, 1, "73% O 2p"], [12.7, 56.2, 2, "64% O 2p, 25% Mo 4d"], [12.9, 51.7, 1, "57% O 2p, 32% Mo 4d"], [13.0, 57.8, 1, "56% O 2p, 28% Mo 4d"], [15.9, 35.4, 4, "44% C 2p, 28% O 2p"], [16.3, 51.9, 2, "50% O 2p, 22% C 2p"], [22.5, 46.5, 2, "36% C 2s, 30% H 1s"], [27.4, 84.0, 2, "82% O 2s"], [30.8, 72.0, 2, "66% O 2s"], [44.7, 50.9, 2, "100% Mo 4p", "DFT's"], [47.0, 49.9, 3, "97% Mo 4p", "DFT's"], [47.7, 49.4, 1, "93% Mo 4p", "DFT's"], [72.5, 33.2, 1, "97% Mo 4s", "DFT's"], [74.2, 33.1, 1, "98% Mo 4s", "DFT's"], [281.1, 435.6, 2, "99% C 1s", "DFT's"], [523.2, 793.8, 4, "100% O 1s", "DFT's"]], "BEB_cross_section_Å²": {"8 eV": 0.00934, "10 eV": 0.343, "12 eV": 0.888, "15 eV": 2.28, "20 eV": 4.75, "30 eV": 8.13, "50 eV": 11.0, "70 eV": 11.8, "100 eV": 11.7, "200 eV": 9.59, "500 eV": 5.81, "1000 eV": 3.57}, "its_peak": {"eV": 80, "Å²": 11.8}, "BEB_rate_coefficient_for_Maxwellian_electrons_m³_per_s": {"kT = 2 eV": 5e-16, "kT = 3 eV": 3.3e-15, "kT = 5 eV": 1.8e-14, "kT = 10 eV": 8.6e-14}, "agreement": "Its first level, at 7.92 eV, is 2% above ωB97M-V's vertical ionisation energy. Its peak is 18% above that on Hartree–Fock's levels, and its rate at kT = 3 eV is 40% above theirs."}, "in_ωB97M-V": {"dipole_moment_D": 2.97, "mean_polarisability_Å³": 10.3}, "atoms_in_ωB97X-D3(BJ)_Å": "Mo 0.000 0.000 0.000; O 1.652 0.151 0.239; C -1.535 -1.921 -1.985; O -1.269 -0.949 -1.004; H -2.391 -2.526 -1.673; H -1.775 -1.434 -2.934; H -0.672 -2.577 -2.131", "run_times": ["ωB97X-D3(BJ) relaxations of a neutral species, with its vibrations, and its single points in four functionals and with spin–orbit coupling, and its ions at that structure, its Hartree–Fock orbitals and its dipole in small fields, in PySCF (7 atoms): 1,262 s on 4 vCPUs (AMD EPYC).", "ωB97X-D3(BJ) single points of a neutral and its cation, with the neutral's Hartree–Fock orbitals and G0W0 levels, in PySCF (7 atoms): 76 s on 4 vCPUs (Intel Xeon)."]}